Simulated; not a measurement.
{"formula": "FrFe2Cl6", "space_group": "C2", "property": "band gap", "method": {"name": "HSE06, without phonons or spin–orbit coupling, but for the values that name the coupling", "program": "dft", "known_error": "In our tests on 44 magnetic insulators of 3d metals, HSE06 missed the measured gap, mostly an edge of absorption, by 0.7 eV on average, and was usually too wide."}, "notes": ["That is with the moments along c, and is only an estimate, since a magnet's band edges may be other states in the two methods.", "Coordinates of k are in the reciprocal axes of the conventional cell.", "The remaining notes are on the crystal's structure and ground state.", "Nearly all the compounds of Fr from which the hull is built are copies of like elements' compounds, so a missing competing phase is likelier than usual.", "r²SCAN+U+rVV10 can choose the wrong magnetic order, or give one to a crystal that really has none.", "With a U, an order of the d orbitals can distort a crystal far more than it really does."], "values": {"band_gap_eV": 1.73, "gap_type": "indirect", "valence_top_at": "zone-boundary point k = (0, 1, 0)", "conduction_bottom_at": "zone-boundary point k = (0, 0, 0.5)", "least_direct_gap_eV": 1.82, "least_direct_gap_at": "zone-boundary point k = (0, 0, 0.5)", "band_gap_with_spin_orbit_eV": 1.72, "sizes_of_the_largest_moments_within_atomic_spheres_μB": {"Fe": 3.91, "Cl": 0.17}}, "structure": {"cell": {"a": 13.019, "b": 14.987, "c": 6.152, "beta": 99.89}, "sites": [["Fr", "2a", 0, 0, 0], ["Fr", "2b", 0, 0.286, 0.5], ["Fe", "4c", 0.1853, 0.5736, 0.3915], ["Fe", "4c", 0.1944, 0.7238, 0.8787], ["Cl", "4c", 0.112, 0.8392, 0.7094], ["Cl", "4c", 0.1211, 0.4554, 0.2157], ["Cl", "4c", 0.1266, 0.6999, 0.2178], ["Cl", "4c", 0.1315, 0.2146, 0.0413], ["Cl", "4c", 0.1313, 0.5807, 0.719], ["Cl", "4c", 0.1431, 0.0729, 0.549]], "relaxed_in": "r²SCAN+U+rVV10 (U = 2.5 eV on Fe)", "starting_structure": "a guess, made by putting other elements into another crystal's structure, with its cell estimated from like compounds, by learned potentials and a fit to DFT's volumes"}, "ground_state": {"method": "r²SCAN+U+rVV10", "program": "dft", "energy_above_hull_meV_per_atom": 104, "band_gap_eV": 1.22, "band_gap_with_spin_orbit_eV": 1.21, "magnetic_order": "antiferromagnetic"}, "notes_on_the_results": {"notes": ["The gap with spin–orbit coupling is HSE06's, less the 0.01 eV that the coupling takes from the gap in r²SCAN+U+rVV10 on this structure.", "The remaining notes are on the crystal's structure and ground state.", "The crystal's relaxation began in space group C2/c with 18 atoms in the primitive cell, and didn't keep that symmetry."]}, "run_times": {"this_property": ["HSE06 single point with band energies (18 atoms, 8 k-points, bands at 2 k-points, spin-polarised): 27 s on 32 vCPUs (AMD EPYC)."]}}